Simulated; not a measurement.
{"formula": "Ba4Hg3In", "space_group": "I4/mmm", "property": "plasma frequency and Fermi velocity", "method": {"name": "r²SCAN", "program": "The DFT code and BoltzTraP2 26.3.1", "known_error": "In our tests on 28 metals, its plasma frequencies missed the measured ones by 13% in the median and were mostly too high, most of all in the magnets Fe and FeSn, at 1.7 and 2.6 times the measured."}, "notes": ["BoltzTraP2 interpolated the bands from 1183 irreducible k-points. The sums over the Fermi surface are at 300 K, without spin–orbit coupling. The plasma frequency is Drude's, unscreened. All electrons are taken to have one mean free path λ, which isn't calculated. Correlations that make electrons heavier are left out."], "values": {"plasma_frequency_eV": 3.68, "rms_fermi_velocity_1e5_m_per_s": 5.38, "resistivity_times_mean_free_path_1e-16_ohm_m2": 20.7, "lowest_plasma_frequency_eV": 3.61, "highest_plasma_frequency_eV": 3.71, "resistivity_times_mean_free_path_along_best_axis_1e-16_ohm_m2": 20.1, "resistivity_times_mean_free_path_along_worst_axis_1e-16_ohm_m2": 21.9}, "structure": {"cell": {"a": 5.943, "c": 16.708}, "sites": [["Ba", "8g", 0, 0.5, 0.126], ["Hg", "2a", 0, 0, 0], ["Hg", "4e", 0, 0, 0.2512], ["In", "2b", 0, 0, 0.5]], "relaxed_in": "r²SCAN", "starting_structure": "a calculated one from the Alexandria database"}, "ground_state": {"method": "r²SCAN", "program": "dft", "energy_above_hull_meV_per_atom": 11, "magnetic_order": "none"}, "notes_on_the_results": {"notes": ["The plasma frequency is 3.71 eV in the ab plane and 3.61 along c, with a root mean square of 3.68. On their own k-mesh, these sums have 0.66 states per eV and atom at the Fermi level.", "The resistivity times λ is 20.1 × 10⁻¹⁶ Ω m² in the ab plane and 21.9 along c, with a harmonic mean of 20.7."]}, "run_times": {"this_property": ["r²SCAN single point with band energies (8 atoms, 147 k-points, bands at 30 k-points): 18 s on 4 vCPUs (Intel Xeon).", "r²SCAN single point with band energies, 8 runs (8 atoms, 147 k-points): from 14 s (bands at 87 k-points) to 65 s (bands at 320 k-points) on 16 vCPUs, summing to 4.2 min.", "BoltzTraP2, band interpolation and Boltzmann transport, 5 runs (8 atoms, 6 bands): from 4 s (30 irreducible k-points) to 16 s (1,183 irreducible k-points) on 4 vCPUs (AMD EPYC), summing to 40 s.", "Together these used 71 vCPU-minutes."]}}